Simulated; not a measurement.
{"formula": "Rb2VCl6", "space_group": "Immm", "property": "relaxed structure and formation energy", "method": {"name": "r²SCAN+U+rVV10 (U = 1 eV on V)", "program": "dft", "known_error": "On oxides and halides with a U in our tests, it missed measured formation enthalpies by 0.03 eV per atom and volumes by 2% on average. Its competing phases and elements may have used any of our builds. Put on one zero, their energies agreed within 0.13 meV per atom in nine of ten, but about one magnetic run in fifty ended in another state."}, "notes": ["A learned potential took the relaxation's first steps, and DFT finished it. No distortion of lower symmetry was looked for, except any that an order of spins or orbitals brings, so the crystal may be unstable against one.", "The hull is built from a list of measured and predicted phases of these elements, in the same method. Most of those were relaxed by a learned potential and then loosely by DFT, which in a few left the potential's cell as it was.", "The energies of the metals with a U, and of O₂, F₂ and Cl₂, each have a shift that is fitted to measured formation enthalpies.", "A label such as Cl1 counts that element's sites, in the structure's order.", "The formation energy is relative to bcc Rb, V's fitted energy and Cl₂'s fitted energy.", "In our tests on five chlorides and bromides, the gap in r²SCAN with a U was up to 1.5 eV too narrow.", "r²SCAN+U+rVV10 can choose the wrong magnetic order, or give one to a crystal that really has none.", "A U can give moments to a compound with one d electron that really has none, as it does the metal SrVO₃, and VO₂, whose ions really pair.", "With a U, an order of the d orbitals can distort a crystal far more than it really does."], "caution": "Some of these results are doubtful; see the notes after them.", "structure": {"cell": {"a": 6.854, "b": 6.891, "c": 9.958}, "sites": [["Rb", "4i", 0, 0, 0.2502], ["V", "2b", 0, 0.5, 0.5], ["Cl", "4j", 0.5, 0, 0.2346], ["Cl", "8n", 0.2629, 0.238, 0]], "relaxed_in": "r²SCAN+U+rVV10 (U = 1 eV on V)", "before_relaxation": {"source": "a calculated one from the Materials Project", "space_group": "Fm-3m", "cell": {"a": 9.921}, "sites": [["Rb", "8c", 0.25, 0.25, 0.25], ["V", "4a", 0, 0, 0], ["Cl", "24e", 0.2337, 0, 0]]}}, "values": {"formation_energy_eV_per_atom": -1.791, "energy_above_hull_meV_per_atom": 0, "band_gap_eV": 0.93, "gap_is_direct": true, "least_direct_gap_eV": 0.93, "density_g_per_cm3": 3.07, "volume_Å3_per_atom": 26.13, "magnetic_order": "ferromagnetic", "kind_of_order_is_decided_in_this_method": false, "net_moment_μB_per_formula_unit": 1.0, "dimensions_of_bonding": 3, "is_polar": false, "nearest_neighbours_Å": {"V–Cl": 2.31, "Rb–Cl": 3.43}, "neighbours": {"Rb": "12 Cl at 3.43 to 3.49 Å [RbCl₁₂ cuboctahedron]", "V": "6 Cl (4 at 2.31 and 2 at 2.34 Å) [VCl₆ octahedron]", "Cl1": "1 V at 2.34 Å and 4 Rb (2 at 3.43 and 2 at 3.45 Å)", "Cl2": "1 V at 2.31 Å and 4 Rb (2 at 3.48 and 2 at 3.49 Å)"}, "lowest_mixture_of_other_formulas": [{"formula": "Rb3V2Cl9", "space_group": "P6_3/mmc", "share_of_atoms": 0.778, "formation_energy_eV_per_atom": -1.888, "structure_is_by_analogy": true}, {"formula": "RbCl3", "space_group": "Pnma", "share_of_atoms": 0.222, "formation_energy_eV_per_atom": -1.216, "structure_is_by_analogy": true}], "energy_above_that_mixture_meV_per_atom": -52}, "notes_on_the_results": {"notes": ["The lowest orders that were compared lie within 1 meV per magnetic atom of each other, so in this method the crystal would order only below about 10 K, if at all, unless other pairs of spins couple more strongly.", "The crystal's structure is within 0.1 Å of space group I4/mmm.", "The crystal's relaxation began in space group Fm-3m with 9 atoms in the primitive cell, and didn't keep that symmetry.", "Another structure of this formula, one from the Materials Project in space group Fm-3m, is level with the crystal, and has nearly the same volume.", "The relaxed crystal is itself among the listed phases, one built by analogy with a form of Rb₂NbCl₆.", "The magnetic order is undecided, since the lowest states are too close to rank with confidence.", "The gap depends on the order: in r²SCAN+U+rVV10 and on the same k-points, another state, with opposed spins and no net moment, has a gap that is 0.26 eV wider.", "Occupations of the d shells' natural orbitals, out of 1 for each spin, with U = 1 eV on V: V, majority 0.99, 0.43, 0.40, 0.21, 0.20 and minority 0.36, 0.35, 0.16, 0.15, 0.11.", "The electrons with a U may settle in several states, and this is the lowest that a search found in this cell. The orbitals with a U have less symmetry than the starting structure, and the atoms were free to follow.", "The band gap is direct, at the zone-boundary point k = (0, 0, 1). Both edges of the gap belong to the majority spin. Here k is in the reciprocal axes of the conventional cell."]}, "run_times": {"relaxation_and_ground_state": ["r²SCAN+U+rVV10 single point (9 atoms, 4×4×4 k-mesh, spin-polarised): 19 s on 4 vCPUs (AMD EPYC).", "r²SCAN+U+rVV10 search for the lowest filling of the orbitals, 3 runs (9 atoms, spin-polarised, light settings): from 8 s to 3.1 min (both of those: 16 k-points) on 4 vCPUs (AMD EPYC), summing to 5.0 min.", "r²SCAN+U+rVV10 single point, 11 runs (9 atoms): from 5 s (3×3×3 k-mesh, spin-polarised, light settings) to 18 s (48 k-points, spin-polarised) on 4 vCPUs, summing to 1.8 min.", "r²SCAN+U+rVV10 single point, 5 runs (spin-polarised): from 5 s (18 atoms, 54 k-points, light settings) to 13 s (9 atoms, 6×6×6 k-mesh) on 16 vCPUs, summing to 37 s.", "r²SCAN+U+rVV10 relaxation (9 atoms, 4×4×4 k-mesh, spin-polarised, 6 steps): 21 s on 4 vCPUs (AMD EPYC).", "r²SCAN+U+rVV10 relaxation, 5 runs (spin-polarised): from 6 s (9 atoms, 6×6×6 k-mesh, 2 steps) to 40 s (9 atoms, 72 k-points, 7 steps) on 16 vCPUs, summing to 79 s.", "r²SCAN+U+rVV10 single point with band energies, 2 runs (9 atoms, 6×6×6 k-mesh, spin-polarised): 12 s (bands at 4 k-points) and 21 s (bands at 101 k-points) on 16 vCPUs (Intel Xeon).", "Together these used 70 vCPU-minutes."]}}